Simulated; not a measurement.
{"formula": "CaTiF6", "space_group": "R-3", "property": "large polarons", "method": {"name": "r²SCAN, by Fröhlich's model and Feynman's solution of it, from the band masses, the Born charges and the vibrations at Γ", "program": "dft", "known_error": "In our tests on six simple semiconductors and halides, the electrons' coupling lay within 20% of the value that follows from measurements in five (listed by Devreese, arXiv:cond-mat/0004497) and was half of it in CuCl (whose measured phonon we took from memory), and holes, edges of d or f bands and compounds of Pb, Bi or Po weren't tested."}, "notes": ["Masses are in electron masses, at the polar phonons' energy from each band edge, and α is the Fröhlich coupling. The model leaves out short-range forces, which can trap a carrier whatever its α.", "Here k is in the reciprocal vectors of the cell that is given.", "The remaining notes are on the crystal's structure and ground state.", "The gap of a halide in r²SCAN is typically 25 to 35% too narrow, by our tests."], "caution": "Some of these results are doubtful; see the notes after them.", "structure": {"cell": {"a": 5.659, "c": 14.306}, "sites": [["Ca", "3a", 0, 0, 0], ["Ti", "3b", 0, 0, 0.5], ["F", "18f", 0.0326, 0.4457, 0.2422]], "relaxed_in": "r²SCAN", "starting_structure": "a calculated one from the Materials Project"}, "values": {"electron_frohlich_coupling": 14.4, "electron_polaron_binding_meV": null, "electron_polaron_mass_m_e": null, "hole_frohlich_coupling": 17.0, "hole_polaron_binding_meV": null, "hole_polaron_mass_m_e": null, "mean_longitudinal_polar_phonon_meV": 61}, "ground_state": {"method": "r²SCAN", "program": "dft", "energy_above_hull_meV_per_atom": 0, "magnetic_order": "none"}, "notes_on_the_results": {"notes": ["ε∞ is 2.11 and ε₀ is 6.14, and 1/ε∞ − 1/ε₀, as a mean over directions, is 0.311. The longitudinal polar modes that screen most lie between 32 and 87 meV.", "Electrons, at the zone-boundary point k = (0, 0.5, 1): the conductivity mass is 7.2, and α uses ⟨√m⟩² = 9.0. Summed over the polar modes, α is 14.36, and with a mean phonon of 61 meV the length √(ħ/2mω) is 2.6 Å. The polaron is bound by 1510 meV, and its mass is 14000. With the band's anisotropy, the coupling is taken to add to the polaron's mass as α = 18.36 would in a round band. By direction and band, the masses run from about 4.5 to 79 or more, so one mass stands for them only roughly. The polaron's binding and mass count as no value, since so strongly coupled a carrier may well trap itself and hop, which a large polaron's model doesn't describe.", "Holes, at Γ: the conductivity mass is 11, and α uses ⟨√m⟩² = 13, over 2 bands. Summed over the polar modes, α is 16.95, and with a mean phonon of 61 meV the length √(ħ/2mω) is 2.2 Å. The polaron is bound by 2040 meV, and its mass is 21000. The bands' mixing, which is left out, would make the polaron heavier. By direction and band, the masses run from about 5.4 to 56 or more, so one mass stands for them only roughly. The polaron's binding and mass count as no value, since so strongly coupled a carrier may well trap itself and hop, which a large polaron's model doesn't describe."]}, "run_times": {"this_property": ["r²SCAN DFPT Γ-point phonons, permittivity and Born charges with their ground state (8 atoms, 4×4×4 k-mesh, further k-points of its own for the field's response): 16 s on 16 vCPUs (Intel Xeon).", "r²SCAN single point with band energies, 4 runs (8 atoms, 4×4×4 k-mesh): from 6 s (bands at 19 k-points) to 12 s (bands at 189 k-points) on 4 vCPUs (Intel Xeon), summing to 33 s.", "Together these used 6.5 vCPU-minutes."]}}